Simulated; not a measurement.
{"formula": "Y6AsTe3Se2", "space_group": "C2/m", "property": "electric field gradients and quadrupole couplings", "method": {"name": "r²SCAN+rVV10", "program": "dft", "known_error": "In our tests on 74 crystals, 83 quadrupole couplings of various elements lay typically 10% from the measured ones, and within 25% four times in five, though small ones can be far off."}, "notes": ["Spin–orbit coupling is left out, which can move the gradients at and beside Te. In our tests it moved some heavy elements' by next to nothing, and Bi's in Bi₂Se₃ by over half."], "caution": "Some of these results are doubtful; see the notes after them.", "values": {"sites": null}, "structure": {"cell": {"a": 7.238, "b": 12.52, "c": 7.405, "beta": 109}, "sites": [["Y", "4i", 0.2551, 0, 0.7839], ["Y", "8j", 0.2355, 0.1638, 0.2151], ["As", "2a", 0, 0, 0], ["Te", "2d", 0, 0.5, 0.5], ["Te", "4h", 0, 0.1684, 0.5], ["Se", "4g", 0, 0.3337, 0]], "relaxed_in": "r²SCAN+rVV10", "starting_structure": "a calculated one from the Alexandria database"}, "ground_state": {"method": "r²SCAN+rVV10", "program": "dft", "energy_above_hull_meV_per_atom": 23, "magnetic_order": "none"}, "notes_on_the_results": {"notes": ["The gradients are for atoms at rest. Vzz is the tensor's principal value of largest size, in 10²¹ V/m², and η its asymmetry. C_Q is the size of eQVzz/h, for ⁷⁵As, which has spin 3/2 and Q = +311 mb (Stone, IAEA, INDC(NDS)-0833, 2021). A site's number counts its element's sites in the structure's order. None is given as a value, since a gradient at As didn't settle.", "The gradient at As didn't settle, since its Vzz of about +0.17 changes by 0.04 on a coarser mesh of k-points.", "Vzz at other sites: Y1 −2.60, Y2 −2.74, Te1 +4.90, Te2 +4.49, Se −0.71.", "At another element's site that isn't called unsure, a coarser mesh of k-points may change the gradient by up to a quarter, or by 0.04 × 10²¹ V/m² where it is small."]}, "run_times": {"this_property": ["r²SCAN+rVV10 single point with electric field gradients, 2 runs (12 atoms): 17 s (288 k-points) and 41 s (600 k-points) on 16 vCPUs (AMD EPYC)."]}}